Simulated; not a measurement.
{"material": "Sn(100) on NaTaO₃(120) (orthorhombic perovskite structure)", "family": "metal films on oxides and halides", "design": {"metal": "Sn(100)", "substrate": "NaTaO3(120)"}, "interface": "Sn(100) on NaTaO₃(120) (orthorhombic perovskite structure)", "metal_structure": "β-tin", "model": "A clean film on a clean face, at 0 K. It is strained to a common cell with at least six of its atoms to a layer, and never to a smaller one or a multiple of that, even where the two lattices match, so it usually meets the face at many different sites. The work of adhesion is the work to part them, or twice the metal's surface energy if that is less. The contact angle follows from it by the Young–Dupré equation.", "method": "r²SCAN+rVV10 with PAW at 450 eV, in the DFT code. The learned potential PET-MAD searched for the face's reconstruction and the film's placing, and DFT relaxed the lowest that it found, with the ceramic's lower half held and the film's outer layers rigid. There is no dipole correction. Each material's crystal and surface energy, and an insulator's band edges, were calculated once beforehand, and aren't among this design's timed runs.", "check_against_measurements": {"summary": "The work of adhesion was compared with published wetting, mostly read at second hand (Harding 1970, Ogino 1973, Li 1992, Gladkikh 2015, and others). Nearly all is of liquid drops, whose works were divided by 0.78, the median ratio of the liquids' measured tensions to the calculated surface energies. On 46 pairs, changes were 0.73 J/m² off, against 0.84 for predicting none, but changes of substrate alone were no better than predicting none, and Fe, Co and Ni on silica came out about 1 J/m² too low. So the least change is supported only for a change of metal. A single contact angle, fitted to all pairs, does better, at 0.60. Pairs that reacted in the laboratory were left out, though some are allowed here, such as Ti on MgO. The angle was not scored, and the height and the barrier are unchecked. Three pairs that were found later, on Y₂O₃ and BaTiO₃, were missed by 0.4 to 0.6 J/m², and leave those figures nearly as they are. Only 16 of the listed crystals were compared, so the rest are unchecked, as are films of Sb, Bi and compounds.", "properties": {"work of adhesion": {"bar": "missed, with an error in a change of 0.73 J/m² where at most 0.45 was allowed, and 73% of signs right where 80% were needed", "least_change_taken_as_resolved": "0.8 J/m²"}}, "failed": {"a work of adhesion's change between two substrates": "an error in a change of 0.68 J/m², against a bar of 0.45 and 0.60 for predicting no change"}}, "warnings": ["A barrier below about 1 eV may be no barrier at all, since r²SCAN's Fermi level stops near its own conduction edge, which lies up to 0.8 eV below HSE06's.", "There is no Hubbard U, and no spin unless the metal is a magnet, so electrons that pass to the oxide's cations are poorly described."], "caution": "Some of these results are doubtful; see the notes after them.", "work_of_adhesion_J_per_m2": 0.4, "work_to_part_J_per_m2": 0.4, "work_to_part_before_sides_relax_J_per_m2": 0.57, "work_to_part_by_PET_MAD_J_per_m2": 0.2, "given_back_as_sides_relax_J_per_m2": {"film": 0.05, "ceramic": 0.12}, "contact_angle_degrees": 109, "metal_surface_energy_J_per_m2": 0.59, "ceramic_surface_energy_mean_of_both_faces_J_per_m2": 1.39, "first_layer_above_highest_ceramic_atom_angstrom": 2.07, "first_layer_to_nearest_ceramic_atom": {"Sn–O": {"least_angstrom": 2.25, "mean_angstrom": 3.24, "film_atoms": 16, "film_atoms_near_the_least": 4, "near_means_within_angstrom": 0.35}, "Sn–Na": {"least_angstrom": 3.15, "mean_angstrom": 4.0, "film_atoms": 16, "film_atoms_near_the_least": 4, "near_means_within_angstrom": 0.35}, "Sn–Ta": {"least_angstrom": 3.69, "mean_angstrom": 4.21, "film_atoms": 16, "film_atoms_near_the_least": 8, "near_means_within_angstrom": 0.35}}, "in_the_top_angstrom_of_a_cell_of_the_bare_face": "2 O and 2 Na", "area_angstrom2": 146.3, "film_principal_strains": [0.0295, -0.0405], "angle_as_laid_between_film_shortest_in_plane_bond_and_face_shortest_repeat_degrees": 45.9, "k_mesh": [3, 2, 1], "electron_barrier_with_HSE06_edges_eV": -0.09, "ceramic_HSE06_gap_on_its_mesh_eV": 4.28, "barrier_range_over_the_middle_atoms_eV": 0.52, "barrier_definition": "The bulk's HSE06 conduction edge, lined up on the electrostatic potential at the slab's middle atoms, less the slab's r²SCAN+rVV10 Fermi level. The range is the span of those atoms' line-ups. That span is between single sites of a thin, relaxed slab, and isn't the mean's error. In 173 test designs the innermost atoms alone moved the mean by at most about 0.25 eV.", "bulk_HSE06_and_r2SCAN_edges_seconds_on_16_CPUs": 293, "crystals": ["NaTaO₃ is indexed in Pnma, with a = 5.504 Å, b = 7.742 Å, c = 5.435 Å, as DFT relaxed it. It started from the Crystallography Open Database's entry 2310716, which PET-MAD relaxed first."], "structure_relaxed_by_PET_MAD": {"cell_angstrom": [[0.0, 10.87, 0.0], [-13.458, 0.0, 0.0], [0.0, 0.0, 32.621]], "elements": ["O", "O", "O", "O", "Na", "Na", "O", "O", "Ta", "Ta", "Ta", "Ta", "O", "O", "Na", "Na", "O", "O", "O", "O", "O", "O", "O", "O", "Na", "Na", "O", "O", "Ta", "Ta", "Ta", "Ta", "O", "O", "Na", "Na", "O", "O", "O", "O", "O", "O", "O", "O", "Na", "Na", "O", "O", "Ta", "Ta", "Ta", "Ta", "O", "O", "Na", "Na", "O", "O", "O", "O", "O", "O", "O", "O", "Na", "Na", "O", "O", "Ta", "Ta", "Ta", "Ta", "O", "O", "Na", "Na", "O", "O", "O", "O", "O", "O", "O", "O", "Na", "Na", "O", "O", "Ta", "Ta", "Ta", "Ta", "O", "O", "Na", "Na", "O", "O", "O", "O", "O", "O", "O", "O", "Na", "Na", "O", "O", "Ta", "Ta", "Ta", "Ta", "O", "O", "Na", "Na", "O", "O", "O", "O", "Sn", "Sn", "Sn", "Sn", "Sn", "Sn", "Sn", "Sn", "Sn", "Sn", "Sn", "Sn", "Sn", "Sn", "Sn", "Sn", "Sn", "Sn", "Sn", "Sn", "Sn", "Sn", "Sn", "Sn", "Sn", "Sn", "Sn", "Sn", "Sn", "Sn", "Sn", "Sn", "Sn", "Sn", "Sn", "Sn", "Sn", "Sn", "Sn", "Sn", "Sn", "Sn", "Sn", "Sn", "Sn", "Sn", "Sn", "Sn", "Sn", "Sn", "Sn", "Sn", "Sn", "Sn", "Sn", "Sn", "Sn", "Sn", "Sn", "Sn", "Sn", "Sn", "Sn", "Sn"], "positions_angstrom": [[-0.742, 2.778, 5.554], [-0.742, 8.213, 5.554], [-7.505, 2.394, 5.5], [-7.505, 7.829, 5.5], [-2.934, 2.764, 6.199], [-2.934, 8.198, 6.199], [-9.87, 4.863, 6.743], [-9.87, 10.298, 6.743], [-6.6, 2.755, 6.979], [-6.6, 8.19, 6.979], [-13.196, 2.761, 7.012], [-13.196, 8.196, 7.012], [-3.122, 0.544, 6.775], [-3.122, 5.979, 6.775], [-9.676, 2.643, 6.118], [-9.676, 8.078, 6.118], [-5.266, 4.085, 6.868], [-5.266, 9.519, 6.868], [-11.685, 1.618, 7.057], [-11.685, 7.053, 7.057], [-12.685, 4.512, 7.476], [-12.685, 9.947, 7.476], [-5.806, 1.216, 7.7], [-5.806, 6.651, 7.7], [-1.227, 5.45, 8.257], [-1.227, 0.015, 8.257], [-7.878, 3.179, 8.258], [-7.878, 8.614, 8.258], [-4.254, 10.84, 8.034], [-4.254, 5.406, 8.034], [-10.954, 10.839, 8.044], [-10.954, 5.404, 8.044], [-0.876, 2.278, 8.396], [-0.876, 7.713, 8.396], [-7.748, 0.028, 8.475], [-7.748, 5.463, 8.475], [-3.192, 3.898, 8.657], [-3.192, 9.332, 8.657], [-9.702, 1.158, 8.953], [-9.702, 6.592, 8.953], [-10.445, 3.878, 9.247], [-10.445, 9.313, 9.247], [-3.39, 1.219, 9.373], [-3.39, 6.654, 9.373], [-12.334, 2.703, 10.043], [-12.334, 8.138, 10.043], [-5.603, 4.974, 9.793], [-5.603, 10.409, 9.793], [-2.276, 2.718, 9.986], [-2.276, 8.153, 9.986], [-9.039, 2.717, 9.982], [-9.039, 8.152, 9.982], [-12.241, 0.422, 9.888], [-12.241, 5.857, 9.888], [-5.39, 2.648, 10.107], [-5.39, 8.083, 10.107], [-1.087, 4.294, 10.298], [-1.087, 9.729, 10.298], [-7.465, 1.576, 10.545], [-7.465, 7.011, 10.545], [-8.144, 4.291, 10.83], [-8.143, 9.724, 10.828], [-1.108, 1.542, 11.039], [-1.109, 6.978, 11.039], [-10.22, 5.386, 11.216], [-10.216, 10.818, 11.217], [-3.351, 3.128, 11.467], [-3.349, 8.561, 11.47], [-13.344, 0.013, 11.316], [-13.344, 5.45, 11.316], [-6.586, 10.858, 11.316], [-6.585, 5.425, 11.317], [-9.999, 2.276, 11.549], [-9.994, 7.717, 11.555], [-3.295, 10.854, 11.289], [-3.295, 5.421, 11.289], [-12.216, 3.948, 11.958], [-12.207, 9.388, 11.963], [-5.182, 1.162, 12.099], [-5.18, 6.597, 12.103], [-5.9, 3.896, 12.391], [-5.891, 9.334, 12.392], [-12.424, 1.186, 12.663], [-12.416, 6.62, 12.655], [-7.878, 2.743, 12.844], [-7.876, 8.188, 12.848], [-1.255, 5.016, 13.017], [-1.252, 10.445, 13.016], [-11.382, 2.705, 13.257], [-11.381, 8.137, 13.265], [-4.672, 2.672, 13.258], [-4.667, 8.107, 13.264], [-7.758, 0.437, 13.126], [-7.75, 5.886, 13.13], [-0.976, 2.727, 13.042], [-0.979, 8.155, 13.046], [-9.804, 3.948, 13.692], [-9.806, 9.376, 13.731], [-2.934, 1.755, 13.92], [-2.935, 7.188, 13.937], [-3.868, 4.335, 14.229], [-3.855, 9.769, 14.238], [-10.313, 1.367, 14.415], [-10.322, 6.792, 14.424], [-5.868, 5.38, 15.117], [-5.861, 10.803, 15.098], [-12.492, 3.229, 14.558], [-12.51, 8.655, 14.553], [-9.016, 0.047, 14.409], [-9.02, 5.476, 14.394], [-2.388, 0.036, 14.385], [-2.397, 5.46, 14.387], [-5.747, 2.197, 14.595], [-5.753, 7.641, 14.595], [-12.578, 0.053, 15.032], [-12.586, 5.481, 15.083], [-8.076, 5.179, 15.938], [-8.052, 10.678, 15.949], [-1.347, 0.022, 15.892], [-1.371, 5.39, 15.903], [-14.631, 10.96, 18.125], [-6.165, 13.524, 18.273], [-7.906, 10.91, 18.163], [-12.897, 13.562, 18.25], [-18.041, 16.383, 18.171], [-11.32, 16.357, 18.179], [-16.257, 8.101, 18.334], [-9.526, 8.064, 18.346], [-11.377, 10.516, 18.129], [-16.577, 13.391, 18.304], [-18.105, 10.549, 18.181], [-9.855, 13.344, 18.334], [-14.835, 16.0, 18.13], [-8.116, 15.931, 18.158], [-13.212, 18.836, 18.3], [-6.483, 18.822, 18.296], [-12.896, 8.251, 21.224], [-17.933, 10.948, 21.124], [-6.163, 8.253, 21.223], [-11.214, 10.941, 21.088], [-16.244, 13.698, 21.212], [-9.514, 13.699, 21.23], [-14.567, 16.395, 21.314], [-7.829, 16.396, 21.318], [-14.894, 10.555, 21.317], [-6.491, 13.244, 21.205], [-8.174, 10.543, 21.326], [-13.219, 13.254, 21.188], [-18.249, 15.997, 21.117], [-11.526, 15.996, 21.124], [-16.573, 18.691, 21.242], [-9.849, 18.683, 21.248], [-14.519, 11.092, 24.188], [-6.108, 13.81, 24.188], [-7.79, 11.092, 24.188], [-12.837, 13.81, 24.188], [-17.884, 16.527, 24.188], [-11.155, 16.527, 24.188], [-16.202, 8.375, 24.188], [-9.473, 8.375, 24.188], [-11.575, 10.413, 24.188], [-16.622, 13.13, 24.188], [-18.304, 10.413, 24.188], [-9.893, 13.13, 24.188], [-14.94, 15.848, 24.188], [-8.211, 15.848, 24.188], [-13.258, 18.565, 24.188], [-6.529, 18.565, 24.188], [-12.837, 8.375, 27.121], [-17.884, 11.092, 27.121], [-6.108, 8.375, 27.121], [-11.155, 11.092, 27.121], [-16.201, 13.81, 27.121], [-9.472, 13.81, 27.121], [-14.519, 16.527, 27.121], [-7.79, 16.527, 27.121], [-14.94, 10.413, 27.121], [-6.528, 13.13, 27.121], [-8.211, 10.413, 27.121], [-13.258, 13.13, 27.121], [-18.304, 15.848, 27.121], [-11.575, 15.848, 27.121], [-16.622, 18.565, 27.121], [-9.893, 18.565, 27.121]]}, "structure_relaxed_by_DFT": {"cell_angstrom": [[0.0, 10.87, 0.0], [-13.458, 0.0, 0.0], [0.0, 0.0, 32.621]], "elements": ["O", "O", "O", "O", "Na", "Na", "O", "O", "Ta", "Ta", "Ta", "Ta", "O", "O", "Na", "Na", "O", "O", "O", "O", "O", "O", "O", "O", "Na", "Na", "O", "O", "Ta", "Ta", "Ta", "Ta", "O", "O", "Na", "Na", "O", "O", "O", "O", "O", "O", "O", "O", "Na", "Na", "O", "O", "Ta", "Ta", "Ta", "Ta", "O", "O", "Na", "Na", "O", "O", "O", "O", "O", "O", "O", "O", "Na", "Na", "O", "O", "Ta", "Ta", "Ta", "Ta", "O", "O", "Na", "Na", "O", "O", "O", "O", "O", "O", "O", "O", "Na", "Na", "O", "O", "Ta", "Ta", "Ta", "Ta", "O", "O", "Na", "Na", "O", "O", "O", "O", "O", "O", "O", "O", "Na", "Na", "O", "O", "Ta", "Ta", "Ta", "Ta", "O", "O", "Na", "Na", "O", "O", "O", "O", "Sn", "Sn", "Sn", "Sn", "Sn", "Sn", "Sn", "Sn", "Sn", "Sn", "Sn", "Sn", "Sn", "Sn", "Sn", "Sn", "Sn", "Sn", "Sn", "Sn", "Sn", "Sn", "Sn", "Sn", "Sn", "Sn", "Sn", "Sn", "Sn", "Sn", "Sn", "Sn", "Sn", "Sn", "Sn", "Sn", "Sn", "Sn", "Sn", "Sn", "Sn", "Sn", "Sn", "Sn", "Sn", "Sn", "Sn", "Sn", "Sn", "Sn", "Sn", "Sn", "Sn", "Sn", "Sn", "Sn", "Sn", "Sn", "Sn", "Sn", "Sn", "Sn", "Sn", "Sn"], "positions_angstrom": [[-0.742, 2.778, 5.554], [-0.742, 8.213, 5.554], [-7.505, 2.394, 5.5], [-7.505, 7.829, 5.5], [-2.934, 2.764, 6.199], [-2.934, 8.198, 6.199], [-9.87, 4.863, 6.743], [-9.87, 10.298, 6.743], [-6.6, 2.755, 6.979], [-6.6, 8.19, 6.979], [-13.196, 2.761, 7.012], [-13.196, 8.196, 7.012], [-3.122, 0.544, 6.775], [-3.122, 5.979, 6.775], [-9.676, 2.643, 6.118], [-9.676, 8.078, 6.118], [-5.266, 4.085, 6.868], [-5.266, 9.519, 6.868], [-11.685, 1.618, 7.057], [-11.685, 7.053, 7.057], [-12.685, 4.512, 7.476], [-12.685, 9.947, 7.476], [-5.806, 1.216, 7.7], [-5.806, 6.651, 7.7], [-1.227, 5.45, 8.257], [-1.227, 0.015, 8.257], [-7.878, 3.179, 8.258], [-7.878, 8.614, 8.258], [-4.254, 10.84, 8.034], [-4.254, 5.406, 8.034], [-10.954, 10.839, 8.044], [-10.954, 5.404, 8.044], [-0.876, 2.278, 8.396], [-0.876, 7.713, 8.396], [-7.748, 0.028, 8.475], [-7.748, 5.463, 8.475], [-3.192, 3.898, 8.657], [-3.192, 9.332, 8.657], [-9.702, 1.158, 8.953], [-9.702, 6.592, 8.953], [-10.445, 3.878, 9.247], [-10.445, 9.313, 9.247], [-3.39, 1.219, 9.373], [-3.39, 6.654, 9.373], [-12.334, 2.703, 10.043], [-12.334, 8.138, 10.043], [-5.603, 4.974, 9.793], [-5.603, 10.409, 9.793], [-2.276, 2.718, 9.986], [-2.276, 8.153, 9.986], [-9.039, 2.717, 9.982], [-9.039, 8.152, 9.982], [-12.241, 0.422, 9.888], [-12.241, 5.857, 9.888], [-5.39, 2.648, 10.107], [-5.39, 8.083, 10.107], [-1.087, 4.294, 10.298], [-1.087, 9.729, 10.298], [-7.465, 1.576, 10.545], [-7.465, 7.011, 10.545], [-8.158, 4.301, 10.776], [-8.158, 9.735, 10.777], [-1.084, 1.564, 11.037], [-1.084, 7.0, 11.039], [-10.235, 5.383, 11.274], [-10.231, 10.817, 11.288], [-3.366, 3.11, 11.446], [-3.37, 8.551, 11.439], [-13.343, 0.013, 11.322], [-13.342, 5.45, 11.326], [-6.603, 10.849, 11.317], [-6.599, 5.416, 11.317], [-10.001, 2.319, 11.542], [-10.003, 7.751, 11.538], [-3.28, 10.852, 11.332], [-3.28, 5.412, 11.314], [-12.333, 3.877, 11.953], [-12.33, 9.316, 11.954], [-5.187, 1.119, 12.111], [-5.179, 6.557, 12.094], [-5.917, 3.855, 12.328], [-5.921, 9.296, 12.341], [-12.269, 1.091, 12.627], [-12.277, 6.524, 12.638], [-7.919, 2.758, 12.952], [-7.924, 8.198, 12.947], [-1.283, 5.071, 13.004], [-1.271, 10.523, 13.018], [-11.382, 2.714, 13.253], [-11.381, 8.15, 13.259], [-4.691, 2.664, 13.25], [-4.686, 8.093, 13.247], [-7.783, 0.369, 13.088], [-7.769, 5.808, 13.085], [-1.018, 2.744, 13.058], [-1.012, 8.189, 13.06], [-10.146, 4.318, 13.574], [-10.134, 9.746, 13.584], [-2.98, 1.75, 13.939], [-2.968, 7.192, 13.92], [-3.866, 4.303, 14.128], [-3.845, 9.732, 14.107], [-9.964, 1.787, 14.357], [-9.955, 7.23, 14.348], [-5.919, 5.335, 14.892], [-5.912, 10.79, 14.758], [-12.597, 3.018, 14.532], [-12.597, 8.469, 14.531], [-9.062, 0.154, 14.418], [-9.065, 5.589, 14.392], [-2.416, 0.039, 14.429], [-2.431, 5.472, 14.405], [-5.844, 2.246, 14.541], [-5.832, 7.663, 14.538], [-12.659, -0.081, 14.748], [-12.665, 5.318, 14.832], [-8.012, 5.052, 15.782], [-7.964, 10.559, 15.801], [-1.236, -0.029, 15.815], [-1.272, 5.376, 15.809], [-14.077, 11.181, 17.971], [-5.838, 13.732, 17.949], [-7.395, 11.056, 17.96], [-12.571, 13.843, 17.945], [-17.763, 16.554, 17.63], [-11.001, 16.545, 17.527], [-15.963, 8.128, 18.024], [-9.219, 8.086, 18.046], [-11.115, 10.29, 17.452], [-16.37, 13.181, 17.972], [-17.815, 10.423, 17.574], [-9.714, 13.009, 18.018], [-14.833, 15.815, 18.015], [-8.171, 15.604, 18.006], [-12.974, 18.766, 18.01], [-6.229, 18.83, 18.007], [-12.627, 8.33, 20.868], [-17.682, 11.002, 20.523], [-5.901, 8.332, 20.874], [-10.953, 11.005, 20.42], [-15.999, 13.745, 20.842], [-9.267, 13.744, 20.859], [-14.253, 16.504, 20.961], [-7.535, 16.492, 20.917], [-14.736, 10.434, 20.91], [-6.292, 13.166, 20.826], [-8.021, 10.43, 20.928], [-13.021, 13.165, 20.82], [-18.055, 15.916, 20.554], [-11.332, 15.896, 20.474], [-16.382, 18.593, 20.868], [-9.661, 18.578, 20.882], [-14.311, 11.058, 23.777], [-5.9, 13.775, 23.777], [-7.582, 11.058, 23.777], [-12.628, 13.775, 23.777], [-17.675, 16.493, 23.777], [-10.946, 16.493, 23.777], [-15.993, 8.341, 23.777], [-9.264, 8.341, 23.777], [-11.367, 10.379, 23.777], [-16.414, 13.096, 23.777], [-18.096, 10.379, 23.777], [-9.685, 13.096, 23.777], [-14.731, 15.813, 23.777], [-8.002, 15.813, 23.777], [-13.049, 18.531, 23.777], [-6.32, 18.531, 23.777], [-12.628, 8.341, 26.71], [-17.675, 11.058, 26.71], [-5.9, 8.341, 26.71], [-10.946, 11.058, 26.71], [-15.993, 13.775, 26.71], [-9.264, 13.775, 26.71], [-14.311, 16.493, 26.71], [-7.582, 16.493, 26.71], [-14.731, 10.379, 26.71], [-6.32, 13.096, 26.71], [-8.002, 10.379, 26.71], [-13.049, 13.096, 26.71], [-18.096, 15.813, 26.71], [-11.367, 15.813, 26.71], [-16.413, 18.531, 26.71], [-9.684, 18.531, 26.71]]}, "notes_on_the_results": {"known_limit": "The size of a negative barrier is unsure. Such a value says only that this method finds no barrier, with r²SCAN+rVV10's Fermi level above even HSE06's bulk conduction edge. Electrons can then enter the ceramic and bend its bands over 1 to 3 nm, so the value depends on the depth at which it's read, which here is the middle of a thin slab. On TiO₂ and titanates, and less so on NaTaO₃ and WO₃, a negative value may come more from the line-up than from bending, as it depends on which atoms place the edge. Which atoms place the edge correctly wasn't established."}, "run_times": ["search of a film's placings with PET-MAD (184 atoms): 160 s on 16 vCPUs (AMD EPYC).", "r²SCAN+rVV10 relaxation of a slab, 5 runs (64 to 184 atoms): 109 to 2,517 s each on 16 vCPUs (AMD EPYC, Intel Xeon).", "r²SCAN+rVV10 levels of a slab (184 atoms): 246 s on 16 vCPUs (AMD EPYC)."]}